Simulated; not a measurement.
{"property": "hyperfine couplings of a paramagnetic defect, as ESR and ENDOR would see them", "host": "orthorhombic Si₂N₂O", "formula": "Si2N2O", "defect": "a vacancy of O next to a vacancy of O", "symbol": "v_O–v_O", "charge": -1, "spin_S": "1/2", "method": "Every coupling is calculated by DFT, and not measured, in the plane-wave PAW program VASP 6.6.1 (a patched build), with the tensors as in Szász, Hornos, Marsman and Gali (Phys. Rev. B 88, 075202). Each is under its method's name: the screened hybrid HSE06; DD-PBE0, an unscreened hybrid with a share of 1/ε∞ = 0.311 of exact exchange (with ε∞ from r²SCAN in our DFT code); the meta-GGA r²SCAN; or the GGA PBEsol. With less exact exchange a trapped carrier tends to spread further. The cell has 160 sites, on r²SCAN's lattice from our DFT code, with the Γ point alone, a cutoff of 400 eV and the PAW files N, O and Si_GW. The starting structure and the spin came from an earlier search over sites, shapes and spins, in r²SCAN and HSE06 in our DFT code. HSE06 relaxed it at that spin, aiming at forces under 0.05 eV/Å. Each method was then made self-consistent at that one structure and spin, from HSE06's orbitals. The contact term includes VASP's perturbative term for the core's polarisation at N and O, which VASP finds with a GGA's potential in every method. It leaves out the frozen core's polarisation at Si. The calculation is scalar-relativistic, with no spin–orbit coupling, and so has no g shift and no orbital term. It has no vibrations either. Nuclear spins, moments and abundances are from EasySpin's table, after Stone (IAEA INDC(NDS)-0658 and 0650).", "lab_check": "For nuclei other than transition-metal guests' own, the method passed its check against 73 measured couplings of 45 centres: HSE06's median error in a coupling's size was 7%, with 65 within 30%. DD-PBE0's was 7%, r²SCAN's 10% and PBEsol's 19%. HSE06's median error in 16 measured quadrupole couplings' sizes was 8%, and 58 of 71 centres had the point group of their source's model. Signs weren't checked, and many of the measured values were read from abstracts or from others' tables. Another 8 measured centres have no finished calculation.", "known_error": "In tests in HSE06 on a few centres, the largest coupling of the atom with the most spin changed by up to 7% in a cell twice as large (5 centres, in SiC, AlN, Si₃N₄ and HfO₂), by up to 3% with a higher cutoff and finer grids (9 centres), and by under 1% when relaxed further (10). In the first two of those tests, weaker couplings changed by up to 11% and 6%. All of those were at the Γ point. For five more centres in smaller cells of InGaZnO₄, In₂O₃ and ZnO, three of them at a mean-value point, the higher cutoff and finer grids changed none by over 4%. In narrower gaps the spin reaches further, and the errors are larger: for Se⁺ in Si, in PBEsol, 512 sites on a mesh changed the nearest Si's coupling by about 20%, and a weaker one by over a factor of two. Each PAW file was tested on a few small radicals or free ions, against all-electron X2C in PySCF in the same functional, with the coupling's operator by our own code. Each isotope below has VASP's error in a for the worst test with s-like spin, and for the worst with pure p or d spin, whose a comes from polarisation alone, where there was such a test. Those errors are percentages of the all-electron HSE06 value, and a positive one lies on the side away from zero. With p or d spin, much of r²SCAN's and PBEsol's difference from HSE06 in a is this error in the core's treatment, so b and the atoms' spins compare the functionals more fairly. The field gradients weren't tested in that way. Quadrupole couplings of B, Zn, Ga, Ge and In may be somewhat off. Searching 61 defects again, with three times the random moves, found a lower state at 7 of their 183 stable charges (4%).", "definitions": "Couplings are for H = S·A·I, with the state's whole spin S, and include the sign of the isotope's magnetic moment. The isotropic part a is the contact term. The axial part b is half of the dipolar principal value of largest size, so an axial tensor has a + 2b along its axis and a − b across it. At g = 2, 28.0 MHz splits a line by 1 mT. Vzz is the electric field gradient's principal value of largest size, and η is |Vxx − Vyy|/|Vzz|. In the methods other than HSE06, b and Vzz are from the principal values whose axes lie nearest to HSE06's. An atom's spin is the net spin, in electrons, of all the space that is nearer to it than to any other atom, so a vacancy's is shared among its neighbours. The parts by angular momentum are those within its PAW sphere, which misses much of a diffuse orbital and can take in some of a neighbour's. Places are in Å from the defect's middle. They and the axes are in the Cartesian frame of the primitive cell below. A small v is a vacancy.", "structure_in_HSE06": {"in_words": "A 2-fold site of O is empty. A 2-fold site of O is empty. The two empty sites are 3.36 Å apart. Of the host's other atoms, these have drawn together: Si–Si from 3.14 to 2.44 Å and Si–Si from 3.14 to 2.44 Å.", "atoms_as_element_x_y_z_spin": ["Si 1.22 0.81 -1.45 0.15", "Si -1.22 0.81 -1.45 0.15", "Si 1.22 -0.77 0.93 0.17", "Si -1.22 -0.77 0.92 0.17"]}, "spin_on_all_atoms_by_element": {"HSE06": {"N": 0.26, "O": 0.03, "Si": 0.72}, "DD-PBE0": {"N": 0.26, "O": 0.03, "Si": 0.72}, "r²SCAN": {"N": 0.27, "O": 0.03, "Si": 0.7}, "PBEsol": {"N": 0.27, "O": 0.03, "Si": 0.7}}, "isotopes": {"²⁹Si": {"I": "1/2", "γ/2π_MHz/T": -8.465, "natural_abundance_percent": 4.6832, "tests_on_radicals": {"with s-like spin": {"all_electron_a_in_HSE06_MHz": -416, "VASP's_error_percent": {"HSE06": 1, "r²SCAN": -5, "PBEsol": 2}}, "with pure p spin": {"all_electron_a_in_HSE06_MHz": -145, "VASP's_error_percent": {"HSE06": 3, "r²SCAN": -15, "PBEsol": 8}}, "VASP's_error_in_b_in_HSE06_percent": -1}}, "¹⁴N": {"I": "1", "γ/2π_MHz/T": 3.078, "Q_barn": 0.02044, "natural_abundance_percent": 99.632, "tests_on_radicals": {"with s-like spin": {"all_electron_a_in_HSE06_MHz": 127, "VASP's_error_percent": {"HSE06": 2, "r²SCAN": 13, "PBEsol": 5}}, "with pure p spin": {"all_electron_a_in_HSE06_MHz": 26.2, "VASP's_error_percent": {"HSE06": 6, "r²SCAN": 67, "PBEsol": 22}}, "VASP's_error_in_b_in_HSE06_percent": 3}}, "¹⁷O": {"I": "5/2", "γ/2π_MHz/T": -5.774, "Q_barn": -0.0256, "natural_abundance_percent": 0.038, "tests_on_radicals": {"with s-like spin": {"all_electron_a_in_HSE06_MHz": -275, "VASP's_error_percent": {"HSE06": 3, "r²SCAN": 15, "PBEsol": 6}}, "with pure p spin": {"all_electron_a_in_HSE06_MHz": -58.8, "VASP's_error_percent": {"HSE06": 5, "r²SCAN": 69, "PBEsol": 19}}, "VASP's_error_in_b_in_HSE06_percent": 2}}}, "about_the_shells": "No symmetry was imposed on the runs. The approximate point group has those of the crystal's operations that keep the nearby atoms within 0.07 Å (0.2 Å in a flexible network, if its bonds match), and the main spins and their couplings within 15%, in HSE06 or on a mesh if one was run. Spins and tensors are averaged over it, since the supercell and its k-point often have less symmetry than the defect. Where they split like nuclei by more than that, the group found is too low. A shell is the nuclei of one element that lie about as far from the defect's middle and whose principal values match within about 5% of the largest, by symmetry or by chance. Its values are their mean, and its place, neighbours and axis are those of one of them. Only the defect's own atoms, those with the most spin and the most strongly coupled are given, and none that lies nearly as close to the defect's image in the next cell. The values are for one frozen structure, whose spin can be gathered on fewer atoms than ESR finds. A real centre that hops or tunnels between like distortions shows their average, and one on another of the host's sites may differ.", "approximate_point_group": "Cs", "shells": [{"nucleus": "²⁹Si", "count": 2, "place_Å": "-2.81 -1.89 -1.45", "from_the_nearest_atom_with_the_most_spin_Å": 3.07, "neighbours": "1 O at 1.64 Å and 3 N at 1.72 to 1.73 Å", "spin_on_each_atom": {"HSE06": 0.013, "DD-PBE0": 0.012, "r²SCAN": 0.013, "PBEsol": 0.013}, "spin_in_its_sphere_in_HSE06": {"s": 0.006, "p": 0.006}, "isotropic_a_MHz": {"HSE06": -58.1, "DD-PBE0": -56.7, "r²SCAN": -60.9, "PBEsol": -62.5}, "axial_b_MHz": {"HSE06": -2.32, "DD-PBE0": -2.33, "r²SCAN": -2.42, "PBEsol": -2.3}, "principal_values_in_HSE06_MHz": [-62.7, -55.9, -55.7], "axis_of_b_in_HSE06": "0.55 0.76 0.35"}, {"nucleus": "²⁹Si", "count": 2, "place_Å": "-1.22 0.81 -1.45", "from_the_nearest_atom_with_the_most_spin_Å": 2.85, "neighbours": "3 N at 1.76 to 1.80 Å and 1 Si at 2.44 Å", "spin_on_each_atom": {"HSE06": 0.152, "DD-PBE0": 0.152, "r²SCAN": 0.148, "PBEsol": 0.147}, "spin_in_its_sphere_in_HSE06": {"s": 0.002, "p": 0.019, "d": 0.018}, "isotropic_a_MHz": {"HSE06": -10.3, "DD-PBE0": -8.96, "r²SCAN": -11.9, "PBEsol": -17.2}, "axial_b_MHz": {"HSE06": -7.95, "DD-PBE0": -7.84, "r²SCAN": -8.18, "PBEsol": -8.06}, "principal_values_in_HSE06_MHz": [-26.2, -3.37, -1.31], "axis_of_b_in_HSE06": "-0.19 -0.06 0.98"}, {"nucleus": "¹⁴N", "count": 2, "place_Å": "-1.87 0.69 -3.13", "from_the_nearest_atom_with_the_most_spin_Å": 4.36, "neighbours": "3 Si at 1.72 to 1.80 Å", "spin_on_each_atom": {"HSE06": 0.025, "DD-PBE0": 0.025, "r²SCAN": 0.026, "PBEsol": 0.025}, "spin_in_its_sphere_in_HSE06": {"s": 0.005, "p": 0.011}, "isotropic_a_MHz": {"HSE06": 17.5, "DD-PBE0": 17.4, "r²SCAN": 18.5, "PBEsol": 18.1}, "core's_part_of_a_in_HSE06_MHz": -0.51, "axial_b_MHz": {"HSE06": 0.88, "DD-PBE0": 0.89, "r²SCAN": 0.93, "PBEsol": 0.85}, "principal_values_in_HSE06_MHz": [19.3, 16.7, 16.6], "axis_of_b_in_HSE06": "0.80 0.23 0.55", "quadrupole_coupling_eQVzz/h_MHz": {"HSE06": -2.25, "DD-PBE0": -2.27, "r²SCAN": -2.15, "PBEsol": -2.1}, "η_in_HSE06": 0.24}, {"nucleus": "²⁹Si", "count": 2, "role": "the one with the most spin in HSE06", "place_Å": "1.22 -0.77 0.93", "neighbours": "3 N at 1.76 to 1.83 Å and 1 Si at 2.44 Å", "spin_on_each_atom": {"HSE06": 0.17, "DD-PBE0": 0.171, "r²SCAN": 0.167, "PBEsol": 0.162}, "spin_in_its_sphere_in_HSE06": {"p": 0.025, "d": 0.019}, "isotropic_a_MHz": {"HSE06": 7.73, "DD-PBE0": 9.4, "r²SCAN": 6.05, "PBEsol": 0.42}, "axial_b_MHz": {"HSE06": -10.2, "DD-PBE0": -10.1, "r²SCAN": -10.5, "PBEsol": -10.2}, "principal_values_in_HSE06_MHz": [19.0, 16.9, -12.6], "axis_of_b_in_HSE06": "-0.18 0.84 -0.51"}, {"nucleus": "¹⁴N", "count": 2, "place_Å": "-2.27 -2.04 1.70", "from_the_nearest_atom_with_the_most_spin_Å": 1.83, "neighbours": "3 Si at 1.72 to 1.83 Å", "spin_on_each_atom": {"HSE06": 0.024, "DD-PBE0": 0.024, "r²SCAN": 0.025, "PBEsol": 0.025}, "spin_in_its_sphere_in_HSE06": {"s": 0.005, "p": 0.011}, "isotropic_a_MHz": {"HSE06": 16.1, "DD-PBE0": 16.0, "r²SCAN": 17.1, "PBEsol": 16.4}, "core's_part_of_a_in_HSE06_MHz": -0.5, "axial_b_MHz": {"HSE06": 0.82, "DD-PBE0": 0.84, "r²SCAN": 0.89, "PBEsol": 0.79}, "principal_values_in_HSE06_MHz": [17.8, 15.4, 15.2], "axis_of_b_in_HSE06": "0.97 0.16 -0.17", "quadrupole_coupling_eQVzz/h_MHz": {"HSE06": -2.36, "DD-PBE0": -2.38, "r²SCAN": -2.26, "PBEsol": -2.21}, "η_in_HSE06": 0.35}, {"nucleus": "²⁹Si", "count": 2, "place_Å": "2.76 1.89 0.94", "from_the_nearest_atom_with_the_most_spin_Å": 3.07, "neighbours": "1 O at 1.64 Å and 3 N at 1.72 to 1.74 Å", "spin_on_each_atom": {"HSE06": 0.002, "DD-PBE0": 0.002, "r²SCAN": 0.002, "PBEsol": 0.003}, "spin_in_its_sphere_in_HSE06": {"s": 0.002, "p": 0.001}, "isotropic_a_MHz": {"HSE06": -15.5, "DD-PBE0": -14.8, "r²SCAN": -14.9, "PBEsol": -18.7}, "axial_b_MHz": {"HSE06": -0.66, "DD-PBE0": -0.66, "r²SCAN": -0.67, "PBEsol": -0.67}, "principal_values_in_HSE06_MHz": [-16.8, -14.9, -14.8], "axis_of_b_in_HSE06": "0.76 0.48 0.43"}, {"nucleus": "¹⁴N", "count": 2, "place_Å": "1.77 -0.71 -0.74", "from_the_nearest_atom_with_the_most_spin_Å": 1.76, "neighbours": "3 Si at 1.72 to 1.76 Å", "spin_on_each_atom": {"HSE06": 0.028, "DD-PBE0": 0.028, "r²SCAN": 0.029, "PBEsol": 0.028}, "spin_in_its_sphere_in_HSE06": {"s": 0.004, "p": 0.005}, "isotropic_a_MHz": {"HSE06": 13.9, "DD-PBE0": 13.9, "r²SCAN": 15.2, "PBEsol": 13.7}, "core's_part_of_a_in_HSE06_MHz": -0.1, "axial_b_MHz": {"HSE06": 0.83, "DD-PBE0": 0.84, "r²SCAN": 0.89, "PBEsol": 0.84}, "principal_values_in_HSE06_MHz": [15.6, 13.2, 13.0], "axis_of_b_in_HSE06": "-0.45 0.73 0.51", "quadrupole_coupling_eQVzz/h_MHz": {"HSE06": -2.18, "DD-PBE0": -2.2, "r²SCAN": -2.07, "PBEsol": -2.02}, "η_in_HSE06": 0.31}, {"nucleus": "¹⁷O", "count": 1, "place_Å": "0.00 1.16 3.73", "from_the_nearest_atom_with_the_most_spin_Å": 3.62, "neighbours": "2 Si at 1.63 Å", "spin_on_each_atom": {"HSE06": 0.005, "DD-PBE0": 0.004, "r²SCAN": 0.004, "PBEsol": 0.006}, "spin_in_its_sphere_in_HSE06": {"p": 0.002}, "isotropic_a_MHz": {"HSE06": -2.22, "DD-PBE0": -2.12, "r²SCAN": -2.34, "PBEsol": -2.88}, "core's_part_of_a_in_HSE06_MHz": 0.31, "axial_b_MHz": {"HSE06": -0.51, "DD-PBE0": -0.51, "r²SCAN": -0.54, "PBEsol": -0.58}, "principal_values_in_HSE06_MHz": [-3.25, -1.75, -1.68], "axis_of_b_in_HSE06": "0.00 0.71 0.71", "quadrupole_coupling_eQVzz/h_MHz": {"HSE06": -5.14, "DD-PBE0": -5.17, "r²SCAN": -4.89, "PBEsol": -4.84}, "η_in_HSE06": 0.14}], "agreement_between_methods": {"about": "Each is against HSE06. The overlap is 1 − Σ|s − s′|/Σ(|s| + |s′|) over all atoms, and is 1 where their spins are the same. The counts and the mean are over the shells above that have a principal value of 5 MHz or more in HSE06, and the mean is of the changes' sizes, in the principal value whose axis lies nearest to that of HSE06's largest.", "DD-PBE0": {"overlap_of_the_atoms'_spins": 1.0, "shells_with_the_same_sign_of_a": "7 of 7", "same_strongest_shell": true, "mean_change_in_the_largest_principal_value_percent": 3}, "r²SCAN": {"overlap_of_the_atoms'_spins": 0.99, "shells_with_the_same_sign_of_a": "7 of 7", "same_strongest_shell": true, "mean_change_in_the_largest_principal_value_percent": 6}, "PBEsol": {"overlap_of_the_atoms'_spins": 0.97, "shells_with_the_same_sign_of_a": "7 of 7", "same_strongest_shell": true, "mean_change_in_the_largest_principal_value_percent": 14}}, "host_crystal": {"space_group": "Cmc2_1", "primitive_cell_Å": ["0.0000 0.0000 4.8559", "4.4423 2.7505 0.0000", "-4.4423 2.7505 0.0000"], "supercell_matrix": [[-2, 2, 1], [-2, -2, -1], [0, -2, 1]], "nearest_image_Å": 13.5}, "run_times": ["a rough start in PBEsol or PBEsol+U, an HSE06 relaxation, and the couplings in HSE06 and then in the three other methods, in VASP (158 atoms): 3,106 s on 16 vCPUs (AMD EPYC)."]}